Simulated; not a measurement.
{"formula": "Ba2Sn3Sb6", "space_group": "Pnma", "property": "effective masses", "method": {"name": "r²SCAN+rVV10 without spin–orbit coupling or phonons, as the bare bands' conductivity masses, averaged over each edge's carriers at 300 K", "program": "The DFT code and BoltzTraP2 26.3.1"}, "notes": ["A carrier's mass is the harmonic mean over directions.", "The distance to the next band is the least at one k-point, among the states within 0.1 eV of the edge.", "Spin–orbit coupling on its heavy atoms can change the masses markedly.", "Coordinates of k are in the reciprocal axes of the conventional cell."], "caution": "Some of these results are doubtful; see the notes after them.", "values": {"electron_mass_mₑ": 0.35, "electron_masses_by_direction_mₑ": {"along b": 0.19, "along c": 0.62, "along a": 0.64}, "electron_density_of_states_mass_mₑ": 0.59, "effective_density_of_conduction_states_at_300_K_per_cm3": 1.1e+19, "conduction_bottom_at": "near k = (0.39, 0, 0)", "distance_to_the_next_conduction_band_eV": 0.0, "hole_mass_mₑ": 0.93, "hole_masses_by_direction_mₑ": {"along b": 0.49, "along a": 1.3, "along c": 2.4}, "hole_density_of_states_mass_mₑ": 1.2, "effective_density_of_valence_states_at_300_K_per_cm3": 3.4e+19, "valence_top_at": "Γ", "distance_to_the_next_valence_band_eV": 0.0}, "structure": {"cell": {"a": 13.459, "b": 4.434, "c": 24.806}, "sites": [["Ba", "4c", 0.0492, 0.25, 0.0794], ["Ba", "4c", 0.1305, 0.25, 0.3907], ["Sn", "4c", 0.0423, 0.25, 0.2504], ["Sn", "4c", 0.196, 0.25, 0.733], ["Sn", "4c", 0.3203, 0.25, 0.0973], ["Sb", "4c", 0.0662, 0.25, 0.6439], ["Sb", "4c", 0.1605, 0.25, 0.9214], ["Sb", "4c", 0.3032, 0.25, 0.4966], ["Sb", "4c", 0.348, 0.25, 0.3012], ["Sb", "4c", 0.3851, 0.25, 0.6849], ["Sb", "4c", 0.4301, 0.25, 0.9969]], "relaxed_in": "r²SCAN+rVV10", "starting_structure": "a measured one from the Crystallography Open Database"}, "ground_state": {"method": "r²SCAN+rVV10", "program": "dft", "energy_above_hull_meV_per_atom": 0, "magnetic_order": "none"}, "notes_on_the_results": {"notes": ["With spin–orbit coupling the valence top is at a point near k = (0, 0, 0.17), so the holes' masses may differ from these.", "The gap of these bands, 0.15 eV, is well under HSE06's, 0.30, so a light band's mass is probably too light.", "The remaining notes are on the crystal's structure and ground state.", "The ground state's band edges weren't searched for again with spin–orbit coupling, so its gap with that may be too wide.", "In r²SCAN+rVV10, a gap as narrow as this crystal's is often half the real one, or less."], "on_the_method": {"known_error": "These bands' gap is far from HSE06's, which our tests don't cover, and a light band's mass can then be off by a factor of two or more."}}, "run_times": {"this_property": ["r²SCAN+rVV10 single point with band energies, 7 runs (44 atoms, 16 k-points): from 19 s (bands at 2 k-points) to 8.6 min (bands at 320 k-points) on 16 vCPUs, summing to 30 min.", "BoltzTraP2, band interpolation and Boltzmann transport (44 atoms, 11 bands, 496 irreducible k-points): 5 s on 4 vCPUs (AMD EPYC).", "Together these used 8.1 vCPU-hours."]}}